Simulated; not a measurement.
{"formula": "La8AuGe5", "space_group": "I-4", "property": "Mössbauer parameters", "of": {"nucleus": "197Au"}, "method": {"name": "r²SCAN", "program": "dft", "known_error": "Those of linear gold(I) were 11 to 38% too small, and those of square-planar gold(III) up to 1.9 mm/s off, most of all where the measured one is near zero."}, "notes": ["Spin–orbit coupling is left out, which can move the gradients at and beside Au. In our tests it moved some heavy elements' by next to nothing, and Bi's in Bi₂Se₃ by over half.", "The line was fitted to shifts from −1.47 to +2.45 mm/s, so one outside that range may be further off."], "values": {"sites": {"Au": {"isomer_shift_mm_per_s": null, "quadrupole_splitting_mm_per_s": -4.1, "Vzz_1e21_V_per_m2": -38.7, "asymmetry": 0, "Vzz_axis": "along c"}}}, "structure": {"cell": {"a": 9.317, "c": 9.496}, "sites": [["La", "8g", 0.0682, 0.3182, 0.9412], ["La", "8g", 0.0707, 0.1857, 0.3143], ["Au", "2a", 0, 0, 0], ["Ge", "2c", 0, 0.5, 0.25], ["Ge", "8g", 0.1244, 0.2507, 0.6262]], "relaxed_in": "r²SCAN", "starting_structure": "a calculated one from the Alexandria database"}, "ground_state": {"method": "r²SCAN", "program": "dft", "energy_above_hull_meV_per_atom": 26, "magnetic_order": "none"}, "notes_on_the_results": {"notes": ["The parameters are for atoms at rest. Velocities are for the γ ray of 77.3 keV. The splitting has the sign of eQVzz, for the ground level's tabulated quadrupole moment Q of +547 mb (Stone, IAEA, INDC(NDS)-0833, 2021).", "At Au the isomer shift comes out as +7.84 mm/s.", "By Löwdin's projections in the DFT code, Au's d orbitals hold 9.58 electrons, and dxy + dx²−y² − (dxz + dyz)/2 − dz² is −0.03, with z along the axis of Vzz. These counts move charge from anions to cations, so they compare only between sites with like neighbours, and to about 0.03 electron. A positive imbalance makes Vzz more positive, but uneven p orbitals, which aren't counted, often outweigh it.", "The isomer shift is against a source in Pt, from the density at the nucleus by a straight line that is fitted to the measured shifts of 12 sites. It misses those by nearly a fifth of their range, so the shift isn't given as a value."]}, "run_times": {"this_property": ["r²SCAN single point with electric field gradients (14 atoms, 500 k-points): 6.5 min on 4 vCPUs (Intel Xeon).", "r²SCAN single point with electric field gradients on a coarser k-mesh as a check (14 atoms, 6×6×6 k-mesh): 77 s on 4 vCPUs (Intel Xeon).", "r²SCAN single point (14 atoms, 6×6×6 k-mesh): 31 s on 16 vCPUs (AMD EPYC).", "Together these used 39 vCPU-minutes."]}}